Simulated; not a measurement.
{"fragment": "Rh(acac)3", "formula": "RhC15H21O6", "covered_by": "acac*, 1 in the cell, or 0.6 a nm²", "abbreviations": {"acac": "acetylacetonate, C5H7O2"}, "face": "Rh(111)", "about": "Part of a network of reactions for the thermal atomic layer deposition of Rh on itself. The slab was cut from the crystal at rev-vdW-DF2's lattice (a = 3.811 Å), and is 6.6 Å thick, with its lowest 50% of atoms held. In rev-vdW-DF2's tests of this slab with Cl, CO and an adatom, a finer k-mesh than the energies' moved an energy of adsorption by up to 0.01 eV (0.6%), a wider cell (where the site was the same) by 0.04 eV (2.1%), and more held layers by 0.06 eV (3.0%), where the percentages are of those energies' mean size. The clean slab has no moment in rev-vdW-DF2, but r²SCAN+rVV10 has a magnetic state that is 3 meV an atom lower, which isn't used.", "method": "Plane-wave PAW DFT in our DFT code. rev-vdW-DF2 made the structures and vibrations, from starts that learned potentials proposed, and r²SCAN+rVV10, optB88-vdW and RPBE are single points on those structures. optB88-vdW is close kin to rev-vdW-DF2, so their agreement shows little. RPBE has no dispersion, so it binds large fragments too weakly, to the slab and to each other. A star marks what is adsorbed. Energies are electronic, with no zero-point energy unless they say so. PET-MAD ran with D3 dispersion. The slab is Rh100, with its lowest 50 atoms held, in a cell of 1.57 nm² by 27.5 Å, with a dipole correction. Its k-mesh is 2×2 shifted for structures and 3×3 for energies, which are extrapolated from a Gaussian smearing of 0.2 eV. Each energy had a search for lower electronic states. rev-vdW-DF2's also tested for a magnet, and the other methods have spin only where it found one. In a bond or a structure the slab's atoms are marked (s) and the layer's (l), and z is from the slab's highest atom under the layer alone. Atoms count as bonded within 1.22 times the sum of their covalent radii plus 0.1 Å, and hollows of different stacking aren't told apart. Wavenumbers are with the slab held still, so by the reduced mass the stretch of a bond to one of its atoms is too low, by up to about half where that atom is much the lighter. The layer is held still too, so the stretch of a heavy atom's bond to one of its light atoms can be several times too low. The layer's copies are spectators, and whatever the equation names is added to them. Every structure has that same count, which stay whole on the slab but are arranged anew, and its energy is taken against the layer alone, as its own search arranged it, which needn't be the lowest way. What is added can squeeze the spectators into the rest of a small cell, which can cost more than on a wide face at this coverage. Only a metal atom that is added, bare or in a complex, may bond to spectators, and not if one of its ligands is their like. Any other bond to one counts as another species, and so as another step. Whether such a layer would form, or last at a process's temperature, isn't tested here.", "the_layer_alone_in_rev-vdW-DF2": {"copies_by_their_bonds": {"C to 1 Rh (×3); O to 1 Rh; O to 2 Rh": 1}}, "known_errors": ["Against 9 binding energies of H, O and small molecules on Ru, Rh and Ir, derived from measurements, the mean absolute error was 0.33 eV (29% of the mean size) in rev-vdW-DF2, 0.49 (43%) in r²SCAN+rVV10, 0.33 (29%) in optB88-vdW and 0.29 (25%) in RPBE. In rev-vdW-DF2, all of them were too strong. RPBE's error is mostly that of NH₃ and two alkanes, which it binds too weakly or not at all. In rev-vdW-DF2, 7 differences between them of over 0.2 eV (0.61 on average) were 25% off, and 100% had the right sign. So rev-vdW-DF2 missed our pass mark (0.2 eV and 25%, with differences under 50% off and 85% right in sign). Trends between faces are barely tested. No measured case had a halogen, a precursor or a large ligand, or was on Mo or a compound.", "In all 26 whole reactions that were checked against tabulated enthalpies (of metal halides, carbonyls and RuO₄), all four methods put the way from the gaseous precursor to the film too far uphill, by a mean 1.6 to 1.9 eV a molecule (47% to 57% of the mean size). Their spread doesn't show this error, and how it's shared among the steps is unknown.", "That check is of clean faces. Among spectators only two values were checked, water's binding among O on Ru and CO's barrier to burning among O on Rh (with 0.44 of a layer, against the measured 0.5), and the mean absolute error was 0.18 eV (20% of the mean size) in rev-vdW-DF2, 0.33 (37%) in r²SCAN+rVV10, 0.18 (21%) in optB88-vdW and 0.27 (30%) in RPBE. These are too few for a pass.", "A lower arrangement may exist. A fragment that is no step's reactant has seldom had such a start.", "Of 161 random states and tops on covered faces, a search twice as long from another seed found one lower by over 0.1 eV for 29 (18%), by 1.12 eV at most, and only a higher one for 25. It found one for 1 of the 2 that had none.", "In 14 random cases with no spin in the narrower cells, VASP's r²SCAN+rVV10 gave the saddles' heights over their two ends within 0.008 eV of this program's on average (1.0% of their mean size), and 0.04 eV at worst."], "search": "The learned potential PET-MAD relaxed 56 starts, and then 32 changes to the lowest. The starts brought the free molecule down onto the layer or into a hole in it, or took its poses from the clean face, so a lower form may lie behind a barrier. Another learned potential relaxed the lowest again. DFT relaxed 6 of the proposed structures. The given state is from one that was taken from the path of a step.", "reaction": "Rh(acac)3(g) → Rh(acac)3*", "its_energy_eV": {"covered": {"rev-vdW-DF2": -2.49, "r²SCAN+rVV10": -3.33, "optB88-vdW": -2.65, "RPBE": 1.95, "range": "5.28 eV, 203% of their mean size (0.84 eV without RPBE)", "signs": "differ, but only by RPBE's"}, "clean": {"rev-vdW-DF2": -2.44, "r²SCAN+rVV10": -3.27, "optB88-vdW": -2.52, "RPBE": 1.55}}, "rise_from_the_clean_face_eV": {"rev-vdW-DF2": -0.05, "r²SCAN+rVV10": -0.06, "optB88-vdW": -0.13, "RPBE": 0.4, "range": "0.53 eV, 331% of their mean size (0.08 eV without RPBE)", "signs": "differ, but only by RPBE's"}, "in_rev-vdW-DF2": {"bonded": "C to 1 Rh (×5); O to 1 Rh (×3)", "bonded_on_the_clean_face": "C to 1 Rh (×5); O to 1 Rh (×3)", "bonds_to_the_slab_Å": {"C8–Rh(s)": [2.18], "C10–Rh(s)": [2.17], "O15–Rh(s)": [2.05], "C34–Rh(s)": [2.16], "O35–Rh(s)": [2.08], "C36–Rh(s)": [2.17], "C38–Rh(s)": [2.19], "O43–Rh(s)": [2.22]}, "own_bonds_Å": {"C2–C6": 1.5, "Rh1–O7": 2.03, "C6–O7": 1.27, "C6–C8": 1.45, "C8–C10": 1.49, "C10–C11": 1.52, "Rh1–O15": 2.08, "C10–O15": 1.41, "C16–C20": 1.51, "Rh1–O21": 2.01, "C20–O21": 1.28, "C20–C22": 1.4, "C22–C24": 1.41, "C24–C25": 1.51, "Rh1–O29": 2.02, "C24–O29": 1.28, "C30–C34": 1.52, "Rh1–O35": 2.04, "C34–O35": 1.41, "C34–C36": 1.47, "C36–C38": 1.45, "C38–C39": 1.51, "Rh1–O43": 2.09, "C38–O43": 1.38}, "bader_charge_e": -0.78, "bader_charges_e": {"Rh1": 1.35, "C2": 0.01, "C6": 0.78, "O7": -1.05, "C8": -0.12, "C10": 0.41, "C11": 0.02, "O15": -0.96, "C16": 0.02, "C20": 0.73, "O21": -1.05, "C22": -0.06, "C24": 0.75, "C25": 0.02, "O29": -1.05, "C30": 0.02, "C34": 0.42, "O35": -0.95, "C36": -0.07, "C38": 0.48, "C39": 0.02, "O43": -0.99}, "work_function_eV": {"the_layer_alone": 4.95, "with_it": 3.76}, "wavenumbers_cm-1": "33 51 59 64 79 92 94 97 102 106 116 121 163 169 174 183 185 194 207 218 224 230 237 246 250 260 261 265 270 292 307 317 333 366 383 391 427 429 434 447 461 475 500 532 541 551 584 593 621 624 651 657 669 679 769 793 797 808 818 859 906 923 927 937 941 982 982 988 996 998 1002 1007 1011 1016 1017 1036 1052 1131 1151 1164 1184 1189 1223 1255 1316 1330 1334 1335 1342 1345 1347 1379 1389 1398 1399 1405 1408 1410 1415 1417 1420 1421 1426 1428 1453 1455 1508 1538 2770 2861 2897 2918 2922 2933 2949 2952 2983 2986 2998 3006 3007 3009 3012 3017 3023 3029 3049 3052 3110", "to_the_nearest_spectators_Å": ["O43–H(l) 2.26"], "structure_Å": "Rh1 0.00 0.00 2.98; C2 -3.16 -2.74 3.28; H3 -4.06 -2.90 2.67; H4 -3.41 -2.79 4.35; H5 -2.45 -3.55 3.07; C6 -2.50 -1.42 2.97; O7 -1.53 -1.10 3.74; C8 -3.04 -0.57 1.93; H9 -4.14 -0.74 1.91; C10 -2.71 0.88 1.89; C11 -3.39 1.77 2.92; H12 -3.19 2.83 2.74; H13 -4.48 1.61 2.90; H14 -3.01 1.50 3.92; O15 -1.32 1.13 1.83; C16 2.51 -1.23 6.22; H17 2.77 -0.77 7.18; H18 3.42 -1.41 5.64; H19 2.05 -2.22 6.41; C20 1.56 -0.38 5.42; O21 1.22 -0.91 4.30; C22 1.14 0.86 5.92; H23 1.53 1.15 6.90; C24 0.25 1.76 5.31; C25 -0.14 3.03 6.01; H26 -1.19 2.96 6.32; H27 0.48 3.22 6.90; H28 -0.06 3.88 5.32; O29 -0.30 1.61 4.16; C30 1.21 -3.59 2.84; H31 2.10 -4.24 2.85; H32 1.02 -3.21 3.86; H33 0.36 -4.20 2.51; C34 1.41 -2.41 1.90; O35 0.25 -1.63 1.77; C36 2.65 -1.63 2.01; H37 3.50 -2.18 2.43; C38 2.78 -0.19 2.04; C39 3.99 0.40 2.73; H40 4.86 -0.27 2.68; H41 4.28 1.37 2.27; H42 3.73 0.60 3.78; O43 1.73 0.70 2.03; Rh(s) -2.37 -1.04 -0.09; Rh(s) -3.61 1.35 -0.04; Rh(s) -0.96 1.35 -0.17; Rh(s) 1.73 -3.27 -0.05; Rh(s) 0.33 -1.02 -0.21; Rh(s) 3.11 -0.94 0.01; Rh(s) 1.72 1.34 -0.09; H(l) 1.68 2.75 2.99"}, "run_times": ["a search for a fragment's layers with the learned potential PET-MAD (226 atoms): 5,466 s on 16 vCPUs (AMD EPYC).", "anneals by molecular dynamics, and relaxations with a learned potential, and not DFT (114 atoms): 126 s on one shared H100.", "relaxations with a learned potential, and not DFT, 2 runs (114 to 157 atoms): 2 to 3 s each on one shared H100.", "rev-vdW-DF2 relaxation of a slab in our DFT code, 11 runs (114 to 157 atoms): 169 to 1,597 s each on 16 vCPUs (AMD EPYC, Intel Xeon).", "rev-vdW-DF2 single point on a slab in our DFT code, with a search for lower electronic states, 3 runs (114 to 157 atoms): 245 to 2,476 s each on 16 vCPUs (AMD EPYC, Intel Xeon).", "a search for a fragment's poses with the learned potential PET-MAD (143 atoms): 920 s on 16 vCPUs (AMD EPYC).", "a search for a fragment's poses among spectators with the learned potential PET-MAD (157 atoms): 820 s on 16 vCPUs (Intel Xeon).", "r²SCAN+rVV10 single point on a slab in our DFT code, with a search for lower electronic states, 2 runs (114 to 157 atoms): 376 to 1,119 s each on 16 vCPUs (AMD EPYC, Intel Xeon).", "optB88-vdW single point on a slab in our DFT code, with a search for lower electronic states, 2 runs (114 to 157 atoms): 127 to 185 s each on 16 vCPUs (AMD EPYC).", "RPBE single point on a slab in our DFT code, with a search for lower electronic states, 2 runs (114 to 157 atoms): 92 to 143 s each on 16 vCPUs (AMD EPYC).", "rev-vdW-DF2 force constants of an adsorbate by finite differences in our DFT code, 8 runs (157 atoms): 1,515 to 3,942 s each on 16 vCPUs (AMD EPYC, Intel Xeon)."]}